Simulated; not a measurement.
{"formula": "Th2N2Se", "space_group": "P-3m1", "property": "orbital make-up of the electronic states", "method": {"name": "r²SCAN, with Löwdin's projections of the states", "program": "our DFT code", "known_error": "In our tests on 61 crystals, our DFT code and VASP agreed within 0.05 eV on a centre and 1 point on a share nine times in ten, but another choice of orbitals often changes a share by 10 to 60% of itself, and typically moves a centre by 0.1 eV, or by 0.3 for an early metal's d and 0.7 for a metal's p."}, "notes": ["Our DFT code projects the states on free atoms' orbitals, made orthogonal by Löwdin's method, and our own script averages over energy, so counts and shares are approximate.", "A shell's centre is the mean energy of the middle 80% of its filled states, over all its element's atoms, and its marks are the means around their 10% and 90% points. Its count includes its share of the bonds, so a formally empty shell has one too.", "What a shell has below the lowest energy that is counted, as in the 2s bands of N, O and F, is left out, so its count can be short.", "Energies are from the valence-band top, and states are counted down to −12 eV. A shell may have gaps between its marks, so its centre is a mean and needn't be a level. Weight in a distant band can pull a mark far out, and the centre too.", "The shares of the highest filled and the lowest empty state are means over any states that are degenerate with them. Those within 0.3 eV can differ, since a flatter band nearby can outweigh that state.", "In reality the 5f states of Th are much changed by spin–orbit coupling and by correlation, which are left out, so their figures are only a rough guide.", "The rest of the states lies in shells that aren't named, such as most elements' outer s, or in no orbital, as between the atoms. Most metals' empty p shells aren't projected on, so their neighbours' counts and shares take in part of that weight.", "The d shell of Th is wide enough to take in part of the neighbours' states, so its weight in the filled states can be too high.", "The f shell of Th is empty in the free atom, so its count is mixed in from other states, and its weight in the filled states depends much on the projection.", "r²SCAN puts the empty f levels of Th too low, so their share of the lowest empty states can be too high.", "These states are calculated without spin–orbit coupling, which would split Se 4p, Th 5f and Th 6d.", "The remaining notes are on the crystal's structure and ground state.", "The gap in r²SCAN is typically 20 to 30% too narrow, by our tests."], "caution": "The crystal's structure or ground state is in some doubt; see the notes after the results.", "values": {"filled_shells": {"Th 6d": {"electrons_per_atom": 1.9, "centre_eV": -2.57, "lower_mark_eV": -7.5, "upper_mark_eV": -1.3}, "Th 5f": {"electrons_per_atom": 0.6, "centre_eV": -1.49, "lower_mark_eV": -4.4, "upper_mark_eV": -0.5}, "N 2p": {"electrons_per_atom": 3.9, "centre_eV": -1.82, "lower_mark_eV": -3.1, "upper_mark_eV": -0.6}, "Se 4p": {"electrons_per_atom": 4.6, "centre_eV": -2.08, "lower_mark_eV": -3.5, "upper_mark_eV": -0.8}}, "shares_within_0.3_eV_of_the_valence_band_top_percent": {"N 2p": 75, "Th 5f": 14, "Th 6d": 3, "Se 4p": 2, "the rest": 6}, "shares_within_0.3_eV_of_the_conduction_band_bottom_percent": {"Th 5f": 44, "Th 6d": 25, "N 2p": 4, "Se 4p": 1, "the rest": 26}, "shares_of_the_highest_filled_state_percent": {"N 2p": 77, "Th 5f": 14, "Th 6d": 2, "Se 4p": 1, "the rest": 7}, "shares_of_the_lowest_empty_state_percent": {"Th 5f": 43, "Th 6d": 21, "N 2p": 4, "the rest": 32}}, "structure": {"cell": {"a": 4.04, "c": 7.194}, "sites": [["Th", "2d", "1/3", "2/3", 0.2966], ["N", "2d", "1/3", "2/3", 0.6259], ["Se", "1a", 0, 0, 0]], "relaxed_in": "r²SCAN", "starting_structure": "a calculated one from the Materials Project"}, "ground_state": {"method": "r²SCAN", "program": "our DFT code", "energy_above_hull_meV_per_atom": 0, "magnetic_order": "none"}, "notes_on_the_results": {"notes": ["The remaining notes are on the crystal's structure and ground state.", "Learned potentials relaxed some other structures of this formula and put them higher, and DFT didn't calculate them, so one may still be lower."]}, "run_times": {"this_property": ["Our DFT code, r²SCAN single point with density of states (5 atoms, 196 k-points, 2,048-point k-mesh for the density of states): 15 s on 4 vCPUs (AMD EPYC)."]}}